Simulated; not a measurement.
{"material": "amorphous Al₀.₇Be₀.₃O₁.₁₆N₀.₁₃ on GaN", "family": "amorphous insulators on GaN and silicon carbide", "design": {"channel": "GaN", "host": "Al", "guest": "Be", "share": 0.3, "nitrogen": 0.1}, "what": "one cell of amorphous Al₀.₇Be₀.₃O₁.₁₆N₀.₁₃", "formula": "Al42Be18N8O69", "method": "Quenched from the melt with the learned potential PET-MAD, which also gave the vibrations, and relaxed with its cell in r²SCAN (our DFT code). The gap with vibrations is from one snapshot, so its difference from the gap at rest is noisy. A gap is at Γ. It passes over one filled level for every 20 anions, and up to as many empty ones that are spread over fewer than ten atoms. The optical permittivity is from r²SCAN in VASP.", "check_against_measurements": {"summary": "Barriers for holes were compared with 18 photoemission values from three groups, mostly of simple oxides on GaN. A change of insulator within one group's values was 0.63 eV off, against 1.03 eV for predicting no change, but among the metal oxides alone it was hardly better than predicting no change. Barriers for electrons failed the same check (1.6 eV off, no better than no change), and oxynitrides, the interface's own dipole and the other properties are unchecked.", "properties": {"barrier for holes": {"bar": "missed, with an error in a change of 0.63 eV, where 0.5 was allowed and predicting no change gives 1.03", "least_change_taken_as_resolved": "0.65 eV"}}, "failed": {"barrier for electrons": "an error in a change of 1.63 eV, against a bar of 0.50 and 1.60 for predicting no change"}}, "known_limit": "Against 12 measured cases on GaN and SiC, ten of this method's conduction edges were within about 0.8 eV, as often high as low. MgO's was about 3 eV too low, and that of an oxide of Al and Ti 1.5 eV too high. So a change in the barrier for electrons between insulators was no better than predicting none.", "caveats": ["By our own rule, a cell is partly crystallised if its cations' strongest Bragg peak is over half a perfect crystal's. Glassy ones have 0.15 to 0.4 of it, and some lie between.", "The hybrid's gaps of these glasses can miss those of real films by about 2 eV either way. Silica's is 9.9 eV against a measured 8.9 (Afanas'ev and Stesmans, 2000), and MgO's barriers on GaN are 2.3 eV for holes and 0.1 for electrons, against a measured 1.2 and 2.8 (Supardan and colleagues, 2019)."], "quench_ps": 13.8, "partly_crystallised": false, "gap_ev": {"r2scan": 4.184, "hse06": 5.193, "dielectric_dependent_pbe0": 6.962, "dielectric_dependent_pbe0_with_vibrations": 6.578}, "cations": {"Al": {"anions_around": 4.119, "median_bond_angstrom": 1.791}, "Be": {"anions_around": 3.333, "median_bond_angstrom": 1.59}}, "largest_force_left_ev_angstrom": 0.049, "structure_from_learned_potential": {"lattice_angstrom": [[11.516, 0.0, 0.0], [0.0, 11.516, 0.0], [0.0, 0.0, 11.516]], "sites_fractional": [["O", 0.1175, 0.7795, 0.6399], ["Al", 0.637, 0.2453, 0.9085], ["O", 0.3851, 0.3469, 0.1367], ["O", 0.031, 0.5875, 0.6873], ["Al", 0.0689, 0.0929, 0.7695], ["Al", 0.0195, 0.8977, 0.607], ["Be", 0.8505, 0.1656, 0.7732], ["Al", 0.8956, 0.3168, 0.9199], ["Al", 0.3267, 0.4491, 0.2432], ["O", 0.4277, 0.8914, 0.1603], ["N", 0.4418, 0.2399, 0.6814], ["O", 0.0953, 0.9778, 0.3697], ["O", 0.631, 0.2357, 0.062], ["Al", 0.2368, 0.7733, 0.5411], ["O", 0.85, 0.5113, 0.2692], ["O", 0.2088, 0.9231, 0.0688], ["O", 0.9866, 0.2266, 0.8013], ["O", 0.28, 0.9095, 0.4852], ["Al", 0.3689, 0.596, 0.6598], ["O", 0.2104, 0.5555, 0.265], ["O", 0.8821, 0.2776, 0.0678], ["Al", 0.4307, 0.8809, 0.5112], ["Al", 0.6166, 0.825, 0.9214], ["O", 0.8814, 0.0405, 0.8304], ["Be", 0.2582, 0.0274, 0.8108], ["O", 0.4857, 0.4993, 0.6747], ["O", 0.6686, 0.3776, 0.6452], ["O", 0.5692, 0.95, 0.9943], ["O", 0.2622, 0.8141, 0.2955], ["Al", 0.2927, 0.2761, 0.7507], ["O", 0.6423, 0.5441, 0.4633], ["O", 0.5157, 0.1529, 0.2626], ["Be", 0.4669, 0.1123, 0.7521], ["Be", 0.2471, 0.6879, 0.8598], ["O", 0.7075, 0.4966, 0.043], ["Al", 0.0219, 0.7214, 0.7809], ["Be", 0.7666, 0.1993, 0.1172], ["O", 0.8077, 0.1786, 0.6418], ["Be", 0.5357, 0.354, 0.721], ["O", 0.3841, 0.1892, 0.4387], ["O", 0.5535, 0.7432, 0.0355], ["Be", 0.6523, 0.6887, 0.7601], ["Al", 0.1703, 0.5046, 0.6897], ["O", 0.2927, 0.6712, 0.0919], ["O", 0.0124, 0.2705, 0.2693], ["Al", 0.115, 0.8841, 0.9619], ["O", 0.3049, 0.0402, 0.2822], ["O", 0.2624, 0.5242, 0.5642], ["Al", 0.0564, 0.0941, 0.4719], ["Al", 0.8042, 0.3244, 0.599], ["N", 0.9567, 0.8723, 0.0029], ["N", 0.9092, 0.4635, 0.8787], ["O", 0.1556, 0.3005, 0.074], ["O", 0.5647, 0.7905, 0.7801], ["N", 0.3832, 0.1316, 0.0463], ["Be", 0.2318, 0.9431, 0.3563], ["O", 0.4472, 0.5439, 0.9557], ["Al", 0.2925, 0.2745, 0.0253], ["O", 0.635, 0.1864, 0.4816], ["Al", 0.5942, 0.5051, 0.9376], ["O", 0.8378, 0.3494, 0.4466], ["Al", 0.8149, 0.9287, 0.7462], ["O", 0.8843, 0.8797, 0.2454], ["Al", 0.7565, 0.5686, 0.17], ["Al", 0.6279, 0.2339, 0.3336], ["Be", 0.1064, 0.3228, 0.3638], ["Al", 0.4891, 0.1589, 0.5453], ["O", 0.7781, 0.2391, 0.8616], ["O", 0.7347, 0.9961, 0.3899], ["Al", 0.0191, 0.6777, 0.5396], ["O", 0.4834, 0.8186, 0.3755], ["O", 0.9692, 0.8176, 0.4791], ["O", 0.9069, 0.1269, 0.4372], ["Al", 0.3183, 0.9997, 0.1318], ["Al", 0.4172, 0.8371, 0.7641], ["O", 0.0542, 0.7504, 0.224], ["O", 0.0591, 0.4453, 0.422], ["Al", 0.9333, 0.7825, 0.1313], ["Al", 0.7696, 0.0931, 0.5165], ["O", 0.1364, 0.9707, 0.8377], ["Be", 0.3473, 0.4833, 0.8822], ["O", 0.2165, 0.1507, 0.7799], ["Al", 0.9129, 0.478, 0.3974], ["O", 0.5757, 0.3749, 0.856], ["Be", 0.7372, 0.8991, 0.4799], ["O", 0.2505, 0.3674, 0.356], ["Al", 0.0282, 0.2346, 0.115], ["Al", 0.205, 0.7002, 0.2099], ["Al", 0.7483, 0.6507, 0.501], ["N", 0.3929, 0.993, 0.8016], ["O", 0.6525, 0.8744, 0.2031], ["O", 0.3576, 0.761, 0.8831], ["O", 0.601, 0.3722, 0.29], ["Be", 0.0299, 0.3159, 0.7102], ["O", 0.1488, 0.6697, 0.457], ["O", 0.7104, 0.778, 0.4347], ["O", 0.4967, 0.0061, 0.5623], ["O", 0.7605, 0.1998, 0.2608], ["O", 0.6989, 0.6411, 0.6452], ["O", 0.6387, 0.6306, 0.2537], ["Al", 0.5695, 0.5105, 0.3304], ["Al", 0.6182, 0.5128, 0.6095], ["O", 0.1306, 0.7453, 0.8839], ["Al", 0.009, 0.8579, 0.3335], ["Al", 0.4917, 0.2275, 0.1307], ["O", 0.9286, 0.8316, 0.7115], ["Al", 0.7629, 0.9775, 0.2351], ["Be", 0.4011, 0.1187, 0.3261], ["O", 0.4241, 0.5308, 0.3229], ["Be", 0.5494, 0.8734, 0.1082], ["O", 0.7562, 0.8547, 0.8691], ["Be", 0.2685, 0.2529, 0.4276], ["N", 0.2737, 0.5672, 0.7904], ["O", 0.1591, 0.354, 0.6993], ["N", 0.0447, 0.0462, 0.6197], ["O", 0.8914, 0.6007, 0.4924], ["O", 0.0247, 0.1048, 0.0376], ["O", 0.9302, 0.3902, 0.657], ["O", 0.5599, 0.1314, 0.8483], ["O", 0.6791, 0.6135, 0.866], ["O", 0.1428, 0.2167, 0.4497], ["Al", 0.9056, 0.0241, 0.9998], ["Al", 0.8819, 0.2417, 0.3415], ["Al", 0.4129, 0.688, 0.0081], ["O", 0.7622, 0.9555, 0.6019], ["Al", 0.8214, 0.5779, 0.9419], ["Be", 0.3909, 0.8373, 0.2751], ["O", 0.8382, 0.6703, 0.0844], ["Be", 0.9366, 0.489, 0.7492], ["O", 0.3218, 0.3479, 0.888], ["N", 0.3801, 0.7562, 0.62], ["O", 0.792, 0.0566, 0.1019], ["O", 0.9022, 0.6869, 0.8676], ["Al", 0.6169, 0.7738, 0.3107], ["Al", 0.4679, 0.0452, 0.9373], ["Al", 0.1957, 0.5205, 0.4163], ["Be", 0.8701, 0.8022, 0.921]]}, "structure_after_r2scan": {"lattice_angstrom": [[11.503, -0.034, 0.038], [-0.034, 11.583, -0.252], [0.038, -0.252, 11.419]], "sites_fractional": [["O", 0.117, 0.7796, 0.6406], ["Al", 0.6354, 0.2447, 0.9071], ["O", 0.3883, 0.3494, 0.1356], ["O", 0.0334, 0.5859, 0.6854], ["Al", 0.0704, 0.0952, 0.7758], ["Al", 0.0231, 0.8996, 0.6104], ["Be", 0.8507, 0.1671, 0.7745], ["Al", 0.8943, 0.3215, 0.9238], ["Al", 0.3269, 0.4478, 0.2438], ["O", 0.4265, 0.8943, 0.1607], ["N", 0.4409, 0.2388, 0.6846], ["O", 0.0959, 0.9781, 0.3719], ["O", 0.6326, 0.2326, 0.0612], ["Al", 0.2382, 0.7721, 0.5415], ["O", 0.8452, 0.5109, 0.2691], ["O", 0.2095, 0.9292, 0.0664], ["O", 0.9868, 0.2279, 0.8048], ["O", 0.2791, 0.9089, 0.4902], ["Al", 0.3684, 0.5951, 0.6589], ["O", 0.2117, 0.5529, 0.2616], ["O", 0.8831, 0.2749, 0.069], ["Al", 0.4299, 0.8841, 0.516], ["Al", 0.616, 0.8285, 0.9217], ["O", 0.8768, 0.0434, 0.8327], ["Be", 0.258, 0.0267, 0.8136], ["O", 0.4859, 0.5009, 0.672], ["O", 0.6692, 0.379, 0.6451], ["O", 0.5679, 0.9541, 0.9958], ["O", 0.2622, 0.8134, 0.2949], ["Al", 0.2932, 0.275, 0.7539], ["O", 0.6451, 0.5381, 0.4587], ["O", 0.5155, 0.1504, 0.2616], ["Be", 0.4671, 0.103, 0.7435], ["Be", 0.2465, 0.6862, 0.8656], ["O", 0.7081, 0.4963, 0.0393], ["Al", 0.0228, 0.7227, 0.7779], ["Be", 0.766, 0.1967, 0.1168], ["O", 0.8062, 0.1807, 0.6431], ["Be", 0.5363, 0.3513, 0.722], ["O", 0.3842, 0.1961, 0.4397], ["O", 0.5543, 0.7481, 0.0346], ["Be", 0.6529, 0.6862, 0.7608], ["Al", 0.1706, 0.5009, 0.689], ["O", 0.2884, 0.6718, 0.0859], ["O", 0.0118, 0.2652, 0.2697], ["Al", 0.1144, 0.8878, 0.9606], ["O", 0.3045, 0.0395, 0.287], ["O", 0.2601, 0.5228, 0.5619], ["Al", 0.0562, 0.0964, 0.4753], ["Al", 0.8052, 0.3243, 0.6007], ["N", 0.9557, 0.8725, 0.9999], ["N", 0.9157, 0.4646, 0.8815], ["O", 0.1579, 0.2998, 0.0779], ["O", 0.5641, 0.7875, 0.7807], ["N", 0.384, 0.1338, 0.048], ["Be", 0.2315, 0.9426, 0.3599], ["O", 0.4486, 0.5466, 0.9561], ["Al", 0.2944, 0.2739, 0.0254], ["O", 0.6343, 0.1869, 0.4812], ["Al", 0.5943, 0.5056, 0.9359], ["O", 0.8371, 0.3494, 0.4466], ["Al", 0.8135, 0.9289, 0.7461], ["O", 0.8865, 0.8819, 0.2452], ["Al", 0.7583, 0.5697, 0.1677], ["Al", 0.6271, 0.2337, 0.3347], ["Be", 0.1052, 0.3209, 0.3639], ["Al", 0.4883, 0.1639, 0.5455], ["O", 0.777, 0.2448, 0.8613], ["O", 0.7346, 0.9929, 0.3923], ["Al", 0.0195, 0.6785, 0.5369], ["O", 0.4832, 0.8238, 0.3753], ["O", 0.9718, 0.8175, 0.4791], ["O", 0.9068, 0.1264, 0.4386], ["Al", 0.3197, 0.0033, 0.1325], ["Al", 0.4163, 0.8338, 0.7663], ["O", 0.0544, 0.7495, 0.2206], ["O", 0.0567, 0.4457, 0.4179], ["Al", 0.9357, 0.7842, 0.1272], ["Al", 0.7681, 0.0917, 0.518], ["O", 0.1347, 0.9699, 0.8351], ["Be", 0.3464, 0.4848, 0.8847], ["O", 0.2182, 0.1514, 0.7908], ["Al", 0.9102, 0.4759, 0.3951], ["O", 0.5737, 0.3721, 0.857], ["Be", 0.7389, 0.8969, 0.4795], ["O", 0.249, 0.3664, 0.3541], ["Al", 0.0294, 0.2332, 0.1131], ["Al", 0.204, 0.6962, 0.2094], ["Al", 0.7471, 0.6497, 0.4974], ["N", 0.3916, 0.9898, 0.8011], ["O", 0.6524, 0.8744, 0.2037], ["O", 0.3581, 0.7611, 0.8852], ["O", 0.5924, 0.3654, 0.2828], ["Be", 0.0314, 0.3138, 0.7136], ["O", 0.1502, 0.6687, 0.4545], ["O", 0.71, 0.7752, 0.4328], ["O", 0.4934, 0.0135, 0.5699], ["O", 0.7597, 0.1978, 0.2625], ["O", 0.6987, 0.6411, 0.6425], ["O", 0.6355, 0.6285, 0.2506], ["Al", 0.5691, 0.5074, 0.3256], ["Al", 0.619, 0.5107, 0.6062], ["O", 0.13, 0.7467, 0.8837], ["Al", 0.0093, 0.858, 0.3339], ["Al", 0.4948, 0.2326, 0.1355], ["O", 0.9296, 0.8341, 0.7129], ["Al", 0.7643, 0.9769, 0.2355], ["Be", 0.4014, 0.1203, 0.327], ["O", 0.4238, 0.5303, 0.3275], ["Be", 0.549, 0.8782, 0.1094], ["O", 0.7556, 0.8551, 0.8679], ["Be", 0.2672, 0.2571, 0.4293], ["N", 0.2745, 0.5652, 0.7916], ["O", 0.1613, 0.3509, 0.7009], ["N", 0.0458, 0.049, 0.6227], ["O", 0.8911, 0.6013, 0.4923], ["O", 0.0264, 0.1032, 0.0318], ["O", 0.9341, 0.3866, 0.6581], ["O", 0.5615, 0.1273, 0.8425], ["O", 0.6796, 0.6102, 0.8635], ["O", 0.1413, 0.2196, 0.4514], ["Al", 0.9047, 0.0236, 0.9974], ["Al", 0.8827, 0.2365, 0.3435], ["Al", 0.4137, 0.6913, 0.0087], ["O", 0.7611, 0.9557, 0.6032], ["Al", 0.8225, 0.5787, 0.9386], ["Be", 0.3899, 0.8417, 0.2748], ["O", 0.8399, 0.67, 0.0837], ["Be", 0.94, 0.4892, 0.7505], ["O", 0.321, 0.3507, 0.8921], ["N", 0.3804, 0.7549, 0.6189], ["O", 0.7927, 0.0541, 0.1028], ["O", 0.8996, 0.6856, 0.8601], ["Al", 0.6159, 0.774, 0.3084], ["Al", 0.4695, 0.0475, 0.9355], ["Al", 0.1939, 0.5201, 0.414], ["Be", 0.8688, 0.8017, 0.9156]]}, "run_times": ["r²SCAN and HSE06 on the channel's crystal in our DFT code (4 atoms): 11 s on 16 vCPUs (Intel Xeon).", "melt, quench and vibrations of the glass with PET-MAD, 6 runs (137 atoms): 1,790 to 4,891 s each on 4 vCPUs (AMD EPYC, Intel Xeon).", "r²SCAN relaxation of the glass in our DFT code, 6 runs (137 atoms): 186 to 353 s each on 16 vCPUs (Intel Xeon).", "levels of the glass in our DFT code, once with HSE06 and twice with dielectric-dependent PBE0, 6 runs (137 atoms): 240 to 416 s each on 16 vCPUs (Intel Xeon).", "melt and quench of the insulator on the channel with PET-MAD, 10 runs (314 atoms): 966 to 2,227 s each on 16 vCPUs (AMD EPYC, Intel Xeon).", "r²SCAN relaxation of the stack in our DFT code, 10 runs (404 atoms): 318 to 654 s each on 16 vCPUs (Intel Xeon)."]}